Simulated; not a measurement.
{"film": "amorphous Ga–Zn oxide (Ga:Zn = 2:1)", "defect": "one N in place of an O", "series": "N atoms in place of O in amorphous Ga–Zn oxide (Ga:Zn = 2:1), from site to site", "method": "Plane-wave PAW DFT in our DFT code, at the one k-point (¼, ¼, ¼) and at the film's own fixed lattice. r²SCAN found the structures, with the middle of a smooth cutoff at 330 eV in the searches and then at 540 eV. HSE06, DD-PBE0 and HISS are single points at those structures, at 510 eV. DD-PBE0 has 1/ε∞ = 0.313 of exact exchange, by the film's calculated ε∞, and HISS is a double range-separated hybrid. An even number of electrons was relaxed without spin, and then tested for a lower magnetic state in r²SCAN, but not in the hybrids. \"HSE06, relaxed\" is no single point, but has each structure converged again in HSE06. At each charge DFT relaxed starting structures about the site. Where a first round of those gave a form of the wanted sort, with an even number of electrons, a learned potential proposed more. The lowest form of that sort was taken, which needn't be the lowest in the cell. Where hops were searched, it then settled, step by step, into any lower minimum that it reaches with its charge kept, either over less than 0.2 eV or, if that minimum is no hop away, by a way no higher than its lowest hop. The film wasn't annealed about it. At −1 it's the ion N³⁻ at the chosen O's site, or within 2.5 Å of it. At 0 that N has one hole, and at +1 it's bonded to a neighbouring O, wherever the two then lie. A lone N with two holes, or one that is bonded to several O, wasn't searched. A single hole counts as trapped if two atoms have at least 0.45 of its spin in r²SCAN, by Hirshfeld's moments. r²SCAN tends to spread a hole, and to distort the film too little about it. It may find none where a hybrid would, and the hybrids' single points may bind one too weakly. That, or a missed form, would make the correlation energy U too low. A formation energy has the Fermi level at the same method's conduction edge, counts N from ½N₂ and O from ½O₂ at rest, and has Kumagai and Oba's correction for a charge's images. A level (q/q′) is the Fermi level at which those charges' lowest forms tie. Unless they say otherwise, levels are counted from the same method's conduction edge in the perfect cell, with its atoms at rest, so a positive one is in the band. The valence edge is that cell's highest filled level, and a level under it means that the holes would rather be in the band. Two charges' forms may lie at different places, and what is calculated from both then includes the energy of that move. The edges are from a 2×2×2 mesh through Γ. Electrons that spread over more than a quarter of the atoms are the band's, and give no value. Atoms' charges and spins, lengths and harmonic wavenumbers are r²SCAN's, the last with all but the defect's own atoms held. A free energy adds the ideal gases, those atoms' modes and an O₂'s spin states, less the chosen O's three modes for each O of the film that those atoms include or replace, and no other change in the film's vibrations or edges. To see whether the glass itself had relaxed, each of r²SCAN's forms was undone and relaxed, which can miss a gain. A form one hop away wasn't, and may include one. It's the end of a hop that was recorded, and others may end lower. In, Ga and Zn count as bonded to O, F or N within 2.65, 2.35 and 2.5 Å, and to Cl within 0.35 more. Two anions are bonded within 2.1 Å, or 2.3 with Cl. A metal's count of O leaves out an added O₂. Its bond to O is broken or made if it passes that length by 0.15 Å on both sides. Coordinates are in Å from the middle of the defect's anions, or from the O that has most of a lone hole, as are a form's distances to the chosen site and to other forms. The film's change leaves out any atom that is added or taken out, with its bonds.", "film's_making": "The film is modelled by 8 cubic, periodic and stoichiometric cells of 168 atoms, with no surface and no hydrogen of their own. A learned potential cooled each from a melt, at 10 K/ps from 1,900 to 700 K, at no pressure. r²SCAN relaxed the cells to zero pressure, though a cube keeps a shear stress of about 1 GPa, and aged them: it put a vacancy (neutral, and +2) or a proton at each O, or a hydride beside each metal atom, relaxed, undid that and relaxed again, and kept any form that was over 0.04 eV lower with no O–O or metal–metal bond. A wider search can still find lower ones. A sputtered or ALD film isn't made so, and its structure may differ.", "known_errors": "At 30 sites of ten such defects in three compositions, r²SCAN's search was repeated with up to twice the starts and other random shakes. Of their 55 forms, 51 kept their energy within 0.05 eV. The other four differed by 0.3 to 0.5 eV (20 to 35% of r²SCAN's mean gap), two each way, so a search can miss a lower form. In cells four times as large, relaxed again in r²SCAN at the lower cutoff and with no new search, 55 formation energies moved by 0.13 eV, and 39 levels by 0.12 (root mean squares; both about 9% of that gap). Those of charged added O, of two holes and of two trapped electrons moved by up to 0.5. At the same structures, 16 r²SCAN levels differed in VASP by 0.04 eV, and 47 formation energies by 0.08 (root mean squares; 3 and 6% of that gap). From each method's conduction edge, 27 two-electron levels of added O, and of N, F or Cl in an O's place, lay on average 0.60 eV higher in r²SCAN than in the RPA with G₀W₀'s edge, and 0.42 higher in HSE06 (20 and 14% of G₀W₀'s gap). DD-PBE0's and HISS's differed from the RPA's by 2 and 4% of it (root mean squares).", "lab_check": "No energy or level of this defect in an amorphous film was compared with a measurement, so those and their trends with composition are unchecked. In crystals, the enthalpies of making Zn₃N₂, GaN and InN from their metals' oxides and N₂, with O₂ given off, were compared with measured ones, at 298 K and with r²SCAN's harmonic modes. HSE06's were 8% too low (0.39 eV for each N; a root mean square), which misses our bar of 0.2 eV, DD-PBE0's 8%, r²SCAN's 6% and HISS's 3%. HSE06's changes between metals were off by 22% of the measured changes, within our bar of 50%. In crystalline ZnO, the (0/−1) level's depth under the conduction edge was compared with a measured optical threshold. HSE06's was 45% too shallow (0.95 eV), which misses our bar of 0.3 eV, r²SCAN's 72%, DD-PBE0's 30% and HISS's 27%, though a threshold can overstate a level's depth. There HSE06 puts most of the neutral form's hole on N, as is observed. The level's change between oxides is unchecked. HSE06's gap of amorphous InGaZnO₄ is 21% under measured ones, and DD-PBE0's and HISS's are 8 to 9% over.", "cell": {"atoms": "Ga48 Zn24 O96", "side_Å": 12.77, "film's_density_g/cm³": 5.08}, "site": "cell 2, site 149 (Ga3), an O that was chosen at random, apart from its cell's others", "that_O_in_the_perfect_film": {"its_metals_(and_how_many_O_each_has)": "Ga at 1.89 Å (4 O), Ga at 1.93 Å (4 O), Ga at 1.96 Å (5 O)", "Bader_charge_e": -1.35, "electron's_potential_energy_over_the_mean_at_O_eV": -0.12, "atoms_within_3.5_Å_of_it_xyz": "O 0.00 0.00 0.00; Ga -0.68 1.72 0.38; Ga 1.11 -0.51 -1.50; Ga -1.10 -1.45 0.74; Ga 1.78 -0.97 1.27; O 1.93 -1.78 -0.46; O 0.27 -1.59 2.12; O 0.01 2.56 -1.12; O -2.65 -1.01 -0.27; O -0.21 -0.82 -2.72; O 2.42 0.73 1.52; O -2.52 1.60 0.45; O 0.04 2.39 1.91; O -0.79 -3.01 -0.20; Zn -2.18 -0.79 -2.09; O 2.30 0.72 -2.13; O -2.28 -1.02 2.29"}, "cell's_gap_eV": {"r²SCAN": 1.55, "HSE06": 2.74, "DD-PBE0": 4.08, "HISS": 3.7, "HSE06, relaxed": 2.79}, "calculated_static_permittivity_in_the_correction": 10.4, "charges": [{"charge": "+1", "starting_structures": "51", "it_is": "N bonded to an O", "bonds": ["O–N at 1.506 Å"], "its_anions": [{"atom": "O", "its_metals_(and_how_many_O_each_has)": "Ga at 1.87 Å (4 O)", "Bader_charge_e": -0.87}, {"atom": "N", "its_metals_(and_how_many_O_each_has)": "Ga at 1.94 Å (3 O), Ga at 1.96 Å (3 O), Zn at 1.96 Å (2 O)", "Bader_charge_e": -0.93}], "from_the_chosen_site_Å": 2.07, "film's_change": {"furthest_move": "O by 1.68 Å", "move_over_0.5_Å": "6 O, 2 Zn and 3 Ga", "bonds_broken": "3 Ga–O and 6 Zn–O", "bonds_made": "5 Ga–O and 3 Zn–O"}, "atoms_within_3.5_Å_xyz": "O -0.16 -0.70 -0.22; N 0.16 0.70 0.22; Ga -0.86 0.61 1.87; Ga 1.94 0.91 -0.58; Zn -0.67 1.95 -1.05; Ga 1.26 -1.88 -0.51; O 2.59 -0.80 -1.09; O -2.56 -0.06 1.56; O 1.71 1.37 -2.35; Zn -1.91 -2.47 -0.81; O -0.10 -0.08 3.35; O 0.18 -3.02 -1.48; O -2.41 1.88 -1.70", "its_own_atoms'_wavenumbers_cm⁻¹": [833, 694, 538, 497, 283, 152], "formation_energy_eV": {"r²SCAN": 5.74, "HSE06": 5.94, "DD-PBE0": 6.59, "HISS": 6.72, "HSE06, relaxed": 5.94}, "of_which_the_images'_correction_in_r²SCAN_eV": 0.1, "to_add_for_a_free_energy_eV": {"against": "1 bar of N₂ and 0.2 bar of O₂"}}, {"charge": "0", "starting_structures": "8, of which 1 shared their charge with a band, or had no bond to hold it and 5 trapped their charge on other atoms", "its_anions": [{"atom": "N", "its_metals_(and_how_many_O_each_has)": "Ga at 1.91 Å (3 O), Ga at 1.95 Å (3 O), Ga at 1.95 Å (4 O)", "Bader_charge_e": -1.25, "spin": 0.71}], "atoms_with_at_least_0.1_of_the_hole's_spin": [{"atom": "N", "its_metals_(and_how_many_O_each_has)": "Ga at 1.91 Å (3 O), Ga at 1.95 Å (3 O), Ga at 1.95 Å (4 O)", "Bader_charge_e": -1.25, "spin": 0.71, "is_the_defect's_own_atom": true}], "from_the_chosen_site_Å": 0.11, "film's_change": {"furthest_move": "O by 0.14 Å"}, "atoms_within_3.5_Å_xyz": "N 0.00 0.00 0.00; Ga -0.60 1.75 0.46; Ga 1.20 -0.52 -1.44; Ga -0.99 -1.48 0.80; Ga 1.94 -1.09 1.32; O 0.41 -1.64 2.16; O -2.55 -1.02 -0.24; O 2.04 -1.83 -0.43; O -0.10 -0.88 -2.69; O 0.12 2.66 -1.01; O 2.46 0.65 1.44; O -2.45 1.62 0.50; Zn -2.07 -0.83 -2.06; O 0.10 2.40 2.01; O -0.71 -3.05 -0.14; O 2.39 0.70 -2.12; O -2.17 -1.06 2.32; Ga -3.27 0.05 1.12", "formation_energy_eV": {"r²SCAN": 4.57, "HSE06": 4.67, "DD-PBE0": 4.69, "HISS": 4.75, "HSE06, relaxed": 4.67}}, {"charge": "−1", "starting_structures": "30", "it_is": "a nitride ion", "its_anions": [{"atom": "N", "its_metals_(and_how_many_O_each_has)": "Ga at 1.90 Å (3 O), Ga at 1.93 Å (3 O), Ga at 1.96 Å (4 O), Ga at 1.99 Å (4 O)", "Bader_charge_e": -1.66}], "from_the_chosen_site_Å": 0.48, "film's_change": {"furthest_move": "O by 1.07 Å", "move_over_0.5_Å": "2 O and 2 Ga", "bonds_broken": "3 Ga–O and 1 Zn–O", "bonds_made": "2 Ga–O and 1 Zn–O"}, "atoms_within_3.5_Å_xyz": "N 0.00 0.00 0.00; Ga 0.83 -0.45 -1.66; Ga -0.84 1.73 0.14; Ga -1.35 -1.33 0.49; Ga 1.19 -0.48 1.52; O -0.17 -1.66 2.02; O 2.31 1.05 1.47; O -0.29 2.53 -1.45; O 1.79 -2.01 -1.28; O -2.85 -0.81 -0.60; O -0.49 -0.69 -2.96; O -0.13 2.69 1.53; O -1.19 -2.92 -0.44; O -2.70 1.76 0.25; O 2.07 0.73 -2.39; O -2.64 -0.90 1.99; O 0.68 0.39 3.38; Zn -2.42 -0.60 -2.44", "its_own_atoms'_wavenumbers_cm⁻¹": [664, 651, 542], "formation_energy_eV": {"r²SCAN": 3.28, "HSE06": 2.97, "DD-PBE0": 2.46, "HISS": 2.74, "HSE06, relaxed": 2.95}, "of_which_the_images'_correction_in_r²SCAN_eV": 0.1, "to_add_for_a_free_energy_eV": {"against": "1 bar of N₂ and 0.2 bar of O₂", "100 °C": -0.04}}], "between_the_charges'_forms_in_r²SCAN_Å": {"+1 and 0": 2.0, "+1 and −1": 2.4, "0 and −1": 0.6}, "levels_from_the_conduction_edge_eV": {"(+1/−1)": {"r²SCAN": -1.23, "HSE06": -1.48, "DD-PBE0": -2.07, "HISS": -1.99, "HSE06, relaxed": -1.5}, "(+1/0)": {"r²SCAN": -1.17, "HSE06": -1.26, "DD-PBE0": -1.91, "HISS": -1.96, "HSE06, relaxed": -1.27}, "(0/−1)": {"r²SCAN": -1.29, "HSE06": -1.7, "DD-PBE0": -2.23, "HISS": -2.01, "HSE06, relaxed": -1.72}}, "those_levels_over_the_valence_edge_eV": {"(+1/−1)": {"r²SCAN": 0.32, "HSE06": 1.26, "DD-PBE0": 2.01, "HISS": 1.71, "HSE06, relaxed": 1.29}, "(+1/0)": {"r²SCAN": 0.38, "HSE06": 1.48, "DD-PBE0": 2.18, "HISS": 1.74, "HSE06, relaxed": 1.51}, "(0/−1)": {"r²SCAN": 0.26, "HSE06": 1.04, "DD-PBE0": 1.85, "HISS": 1.69, "HSE06, relaxed": 1.07}}, "correlation_energy_U,_the_second_electron's_level_less_the_first's_eV": {"r²SCAN": -0.12, "HSE06": -0.44, "DD-PBE0": -0.32, "HISS": -0.05, "HSE06, relaxed": -0.45}, "stablest_of_these_charges_at_the_conduction_edge,_before_any_hop": {"r²SCAN": "−1", "HSE06": "−1", "DD-PBE0": "−1", "HISS": "−1", "HSE06, relaxed": "−1"}, "those_methods_agree_on_it": true, "formation_energy_of_this_site's_bare_vacancy,_before_any_settling_elsewhere,_by_charge_eV": {"+2": {"r²SCAN": 3.47, "HSE06": 3.83, "DD-PBE0": 5.06, "HISS": 5.06, "HSE06, relaxed": 3.86}, "0": {"r²SCAN": 4.3, "HSE06": 4.18, "DD-PBE0": 4.34, "HISS": 4.66, "HSE06, relaxed": 4.18}}, "energy_of_filling_it_from_½N₂,_with_electrons_at_the_conduction_edge_eV": {"from charge 0 to −1": {"r²SCAN": -1.02, "HSE06": -1.22, "DD-PBE0": -1.88, "HISS": -1.91, "HSE06, relaxed": -1.23}, "from charge +2 to −1": {"r²SCAN": -0.19, "HSE06": -0.86, "DD-PBE0": -2.6, "HISS": -2.32, "HSE06, relaxed": -0.92}}, "notes": ["At charge +1, the film doesn't go back once the defect is undone, but in r²SCAN stays 0.06 eV over where it began.", "At charge −1, the film doesn't go back once the defect is undone, but in r²SCAN stays 0.51 eV over where it began."], "note_on_the_runs": "A run of rough relaxations has up to four, with the time of all and the steps of the longest.", "run_times": ["rough r²SCAN relaxations of a search, in our DFT code, 48 runs (168 atoms): 57 to 2,272 s each on 4 vCPUs (AMD EPYC, Intel Xeon).", "relaxations with a learned potential, and not DFT, 2 runs (168 atoms): 7 s each on one shared H100.", "r²SCAN relaxation and single point, in our DFT code, 6 runs (168 atoms): 152 to 663 s each on 8 vCPUs (AMD EPYC, Intel Xeon).", "single points in HSE06, DD-PBE0, HISS, with the search for lower states, in our DFT code, 3 runs (168 atoms): 40 to 135 s each on one H100.", "HSE06 relaxation and single point, in our DFT code, 3 runs (168 atoms): 22 to 39 s each on one H100.", "r²SCAN force constants by finite differences, in our DFT code, 3 runs (168 atoms): 244 to 504 s each on 8 vCPUs (AMD EPYC, Intel Xeon).", "the molecule N₂ in each method, with its modes, in our DFT code (2 atoms): 212 s on 8 vCPUs (Intel Xeon).", "the molecule O₂ in each method, in our DFT code (2 atoms): 43 s on one H200.", "single points in HSE06, DD-PBE0, HISS, with the search for lower states, in our DFT code (168 atoms): 1,977 s on 16 vCPUs (Intel Xeon).", "HSE06 relaxation and single point, in our DFT code (168 atoms): 327 s on 16 vCPUs (AMD EPYC).", "single points in r²SCAN, HSE06, DD-PBE0, HISS, with the search for lower states, in our DFT code (168 atoms): 2,506 s on 32 vCPUs (AMD EPYC).", "single points in HSE06, with the search for lower states, in our DFT code (168 atoms): 42 s on one H100."]}